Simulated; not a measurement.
{"formula": "Rb2HPO4·2H2O", "space_group": "P2_1/c", "property": "large polarons", "method": {"name": "r²SCAN, by Fröhlich's model and Feynman's solution of it, from the band masses, the Born charges and the vibrations at Γ", "program": "dft", "known_error": "In our tests on six simple semiconductors and halides, the electrons' coupling lay within 20% of the value that follows from measurements in five (listed by Devreese, arXiv:cond-mat/0004497) and was half of it in CuCl (whose measured phonon we took from memory), and holes, edges of d or f bands and compounds of Pb, Bi or Po weren't tested."}, "notes": ["Masses are in electron masses, at the polar phonons' energy from each band edge, and α is the Fröhlich coupling. The model leaves out short-range forces, which can trap a carrier whatever its α.", "Here k is in the reciprocal vectors of the cell that is given.", "The remaining notes are on the crystal's structure and ground state.", "The gap in r²SCAN is typically 20 to 30% too narrow, by our tests."], "caution": "Some of these results are doubtful; see the notes after them.", "structure": {"cell": {"a": 7.411, "b": 13.623, "c": 7.778, "beta": 118.32}, "sites": [["Rb", "4e", 0.24, 0.0811, 0.2589], ["Rb", "4e", 0.247, 0.7346, 0.757], ["H", "4e", 0.1849, 0.5255, 0.3874], ["H", "4e", 0.1556, 0.5843, 0.9589], ["H", "4e", 0.2604, 0.2348, 0.9908], ["H", "4e", 0.3302, 0.5267, 0.1303], ["H", "4e", 0.3625, 0.582, 0.5646], ["P", "4e", 0.2358, 0.1456, 0.7394], ["O", "4e", 0.0774, 0.0792, 0.754], ["O", "4e", 0.1307, 0.2211, 0.5756], ["O", "4e", 0.2156, 0.5847, 0.4696], ["O", "4e", 0.301, 0.5892, 0.058], ["O", "4e", 0.3539, 0.2049, 0.9415], ["O", "4e", 0.405, 0.0898, 0.722]], "relaxed_in": "r²SCAN", "starting_structure": "a measured one from the Crystallography Open Database"}, "values": {"electron_frohlich_coupling": 4.49, "electron_polaron_binding_meV": 186, "electron_polaron_mass_m_e": 1.5, "hole_frohlich_coupling": null, "hole_polaron_binding_meV": null, "hole_polaron_mass_m_e": null, "mean_longitudinal_polar_phonon_meV": 39}, "ground_state": {"method": "r²SCAN", "program": "dft", "energy_above_hull_meV_per_atom": 0, "magnetic_order": "none"}, "notes_on_the_results": {"notes": ["ε∞ is 2.27 and ε₀ is 7.13, and 1/ε∞ − 1/ε₀, as a mean over directions, is 0.298. The longitudinal polar modes that screen most lie between 10 and 141 meV. One mean stands for them only roughly.", "Electrons, at Γ: the conductivity mass is 0.49, and α uses ⟨√m⟩² = 0.49. Summed over the polar modes, α is 4.49, and with a mean phonon of 39 meV the length √(ħ/2mω) is 14.2 Å. The polaron is bound by 186 meV, and its mass is 1.5.", "Holes, at a point near k = (0.56, 0, −0.39): their bands are flat in some direction, so they have no mass, and the model doesn't apply.", "The lowest vibration at Γ, at 21 cm⁻¹, is too near zero to tell whether the crystal would distort."]}, "run_times": {"this_property": ["r²SCAN DFPT Γ-point phonons, permittivity and Born charges with their ground state (56 atoms, 18 k-points, further k-points of its own for the field's response): 5.3 min on 16 vCPUs (Intel Xeon).", "r²SCAN single point with band energies, 3 runs (56 atoms, 18 k-points): from 14 s (bands at 1 k-point) to 74 s (bands at 197 k-points) on 16 vCPUs (Intel Xeon), summing to 2.4 min.", "Together these used 2.1 vCPU-hours."]}}